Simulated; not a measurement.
{"material": "amorphous Ni₇₅P₂₅", "nominal_atomic_percent": {"Ni": 75, "P": 25}, "how_its_cells_were_made": "The learned potential PET-MAD-S 1.6 cooled 6 melts of about 100 atoms (starting temperature 1500 to 1800 K) at 17 to 20 K/ps, with its pressure corrected to DFT's, to 45% of their starting temperature, and then to 300 K in a few ps. VASP, in r²SCAN at one k-point, with collinear spin from a ferromagnetic start, then relaxed each glass's atoms and volume at 0 K. So fast a quench leaves more disorder than a real glass has, and the composition may really crystallise or unmix.", "cell": "Number 1 of 6. One cell's values scatter about the glass's.", "atoms_in_the_cell": {"Ni": 73, "P": 24}, "structure": {"method": "A learned potential's quench, relaxed in r²SCAN by VASP.", "cubic_cell_side_angstrom": 10.161, "positions_angstrom": {"Ni": [[3.96, 6.56, 8.93], [9.41, 10.09, 6.05], [8.37, 3.14, 0.01], [4.44, 8.57, 7.36], [0.48, 6.27, 6.89], [4.32, 5.5, 1.81], [2.99, 1.15, 0.4], [2.86, 0.73, 3.14], [2.52, 7.24, 1.42], [4.84, 1.24, 6.74], [8.12, 5.64, 1.17], [3.12, 2.25, 8.38], [8.66, 7.97, 7.05], [9.03, 0.12, 0.26], [1.41, 6.94, 9.14], [0.74, 8.72, 0.47], [7.65, 0.6, 4.23], [7.33, 4.91, 9.05], [0.9, 6.73, 3.13], [8.65, 1.6, 2.19], [2.38, 7.58, 5.2], [0.83, 3.39, 4.82], [8.46, 3.72, 7.28], [5.08, 6.66, 4.0], [6.3, 8.73, 3.31], [6.29, 2.41, 2.99], [5.95, 6.32, 0.1], [4.94, 0.48, 1.83], [4.19, 4.2, 9.7], [8.37, 3.14, 4.44], [4.91, 0.3, 9.11], [0.55, 2.89, 7.96], [3.21, 9.91, 5.61], [6.16, 3.92, 1.0], [10.06, 7.85, 4.99], [6.82, 4.97, 3.5], [1.32, 8.82, 7.22], [8.88, 1.23, 8.18], [3.89, 2.87, 2.23], [0.86, 0.92, 1.55], [4.51, 6.23, 6.37], [8.98, 7.24, 9.48], [1.85, 3.35, 0.07], [0.15, 1.17, 4.02], [4.33, 3.7, 6.71], [0.09, 3.31, 1.71], [3.06, 8.87, 9.51], [2.46, 5.14, 5.5], [9.9, 4.86, 9.06], [7.2, 1.97, 6.23], [4.43, 4.36, 4.14], [1.15, 0.49, 8.95], [6.47, 7.0, 7.89], [6.81, 1.29, 0.18], [8.21, 7.07, 3.34], [9.44, 4.98, 3.17], [7.34, 8.3, 1.02], [3.67, 8.58, 3.37], [3.23, 2.34, 4.87], [6.75, 7.21, 5.53], [6.44, 4.55, 5.94], [4.8, 8.2, 1.23], [6.63, 9.59, 6.3], [1.23, 9.04, 2.96], [8.55, 5.6, 5.51], [1.37, 1.22, 6.37], [5.14, 0.59, 4.33], [2.08, 4.6, 2.49], [5.92, 2.88, 8.57], [0.46, 5.73, 0.96], [2.22, 4.82, 8.12], [7.38, 9.25, 8.81], [9.04, 9.33, 2.69]], "P": [[4.96, 8.59, 5.2], [8.01, 3.64, 2.19], [2.79, 9.44, 1.45], [0.42, 5.57, 4.86], [8.12, 8.74, 4.83], [4.85, 2.25, 0.36], [2.58, 6.9, 7.28], [8.58, 5.89, 7.66], [3.06, 6.3, 3.47], [6.7, 0.94, 8.02], [7.08, 0.16, 2.03], [5.51, 2.67, 5.02], [9.47, 7.49, 1.54], [1.18, 9.61, 4.99], [2.23, 3.25, 6.6], [1.73, 2.51, 2.94], [5.42, 5.04, 8.05], [9.71, 9.15, 8.6], [9.45, 2.14, 6.08], [0.02, 2.07, 10.0], [2.53, 5.42, 0.22], [5.46, 8.3, 9.38], [3.03, 0.17, 7.8], [6.28, 6.66, 2.19]]}}, "density": {"method": "The volume that VASP's r²SCAN gave after the learned potential's quench.", "known_error": "Against 31 measured amorphous metals it was 3% high on average, and its root-mean-square error in a change was 9%.", "g_per_cm3": 7.96}}